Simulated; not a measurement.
{"formula": "CoNiAs", "space_group": "P4/nmm", "property": "Bader charges", "method": {"name": "r²SCAN, with Bader's analysis of the density", "program": "our DFT code", "known_error": "In our tests on over 100 crystals, our DFT code's and VASP's mean charges of an element differed by 0.01 e in the median, and by about 0.3 e at most, in perchlorates, where our DFT code's match a calculation with all the electrons."}, "notes": ["A Bader charge is not an oxidation state: in a salt it's usually smaller, and in an alloy it also counts how the atoms share the space.", "Our own script averages the atoms' charges, and gives any maximum of the density on a bond between two like atoms of a non-metal or metalloid to those atoms.", "Electrons between the atoms, as in an electride, count as an atom's unless the density has a maximum there.", "The remaining notes are on the crystal's structure and ground state.", "r²SCAN puts the magnetic metals Cr, Fe and Co too low in energy beside many of their compounds, so one that has been made can seem unstable, most of all where that element is among its competing phases.", "r²SCAN can give a metal moments that are too large, or that the real one lacks, and can choose the wrong order."], "caution": "The crystal's structure or ground state is in some doubt; see the notes after the results.", "structure": {"origin_choice": 2, "cell": {"a": 3.526, "c": 5.923}, "sites": [["Co", "2c", 0.25, 0.25, 0.3544], ["Ni", "2a", 0.75, 0.25, 0], ["As", "2c", 0.25, 0.25, 0.7356]], "relaxed_in": "r²SCAN", "starting_structure": "a calculated one from the Alexandria database"}, "values": {"mean_charges_e": {"Co": 0.36, "Ni": 0.05, "As": -0.41}, "mean_basin_volumes_Å3": {"Co": 11.2, "Ni": 10.2, "As": 15.4}}, "ground_state": {"method": "r²SCAN", "program": "our DFT code", "energy_above_hull_meV_per_atom": 102, "magnetic_order": "antiferromagnetic"}, "notes_on_the_results": {"notes": ["The remaining notes are on the crystal's structure and ground state.", "Another structure of this formula, one from OQMD in space group P4/nmm too but with its atoms arranged differently, lies 30 meV per atom below the crystal.", "In its magnetic order, a distortion strains the crystal by up to 0.3%, which is averaged out in the structure that is given."]}, "run_times": {"this_property": ["Our DFT code, r²SCAN single point with Bader charges (12 atoms, 588 k-points, spin-polarised): 36 s on 16 vCPUs (Intel Xeon)."]}}